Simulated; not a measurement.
{"fragment": "CoH(PF3)4", "formula": "CoP4HF12", "covered_by": "Si*, 24 in the cell, or 16.1 a nm²", "face": "CoSi₂(111)", "about": "Part of a network of reactions for the thermal atomic layer deposition of CoSi2 on itself. The slab was cut from the crystal at rev-vdW-DF2's lattice (a = 5.349 Å), and is 10.7 Å thick, with its lowest 50% of atoms held and Si outermost. In rev-vdW-DF2 it had the lowest surface energy of 18 endings of 9 low-index faces that aren't polar, each in its smallest cell, at chemical potentials midway between those of the film's equilibria with its two neighbouring solids. In rev-vdW-DF2's tests of this slab with Cl, CO and an adatom, a finer k-mesh than the energies' moved an energy of adsorption by up to 0.02 eV (1.6%), a wider cell (where the site was the same) by 0.01 eV (1.2%), and more held layers by 0.09 eV (7.5%), where the percentages are of those energies' mean size.", "method": "Plane-wave PAW DFT in our DFT code. rev-vdW-DF2 made the structures and vibrations, from starts that learned potentials proposed, and r²SCAN+rVV10, optB88-vdW and RPBE are single points on those structures. optB88-vdW is close kin to rev-vdW-DF2, so their agreement shows little. RPBE has no dispersion, so it binds large fragments too weakly, to the slab and to each other. A star marks what is adsorbed. Energies are electronic, with no zero-point energy unless they say so. PET-MAD ran with D3 dispersion. The slab is Co48Si96, with its lowest 72 atoms held, in a cell of 1.49 nm² by 32.5 Å, with a dipole correction. Its k-mesh is 2×2 shifted for structures and 3×3 shifted for energies, which are extrapolated from a Gaussian smearing of 0.2 eV. Each energy had a search for lower electronic states. rev-vdW-DF2's also tested for a magnet, and the other methods have spin only where it found one. In a bond or a structure the slab's atoms are marked (s) and the layer's (l), and z is from the slab's highest atom under the layer alone. Atoms count as bonded within 1.22 times the sum of their covalent radii plus 0.1 Å, and hollows of different stacking aren't told apart. Wavenumbers are with the slab held still, so by the reduced mass the stretch of a bond to one of its atoms is too low, by up to about half where that atom is much the lighter. The layer is held still too, so the stretch of a heavy atom's bond to one of its light atoms can be several times too low. The layer serves as the surface. Its atoms stay near their places in the lowest arrangement found in which all touch the slab, and none of the slab's moves by over about 1.8 Å. Each energy is taken against that layer alone. Whatever the equation names is added to the whole layer. Whether such a layer would form, or last at a process's temperature, isn't tested here.", "the_layer_alone_in_rev-vdW-DF2": {"copies_by_their_bonds": {"Si to 1 Si": 12, "Si to 1 Co and 3 Si": 12}, "contacts_of_bonding_length_between_copies": {"Si–Si": 36}}, "known_errors": ["Against 9 binding energies of H, O and small molecules on Ru, Rh and Ir, derived from measurements, the mean absolute error was 0.33 eV (29% of the mean size) in rev-vdW-DF2, 0.49 (43%) in r²SCAN+rVV10, 0.33 (29%) in optB88-vdW and 0.29 (25%) in RPBE. In rev-vdW-DF2, all of them were too strong. RPBE's error is mostly that of NH₃ and two alkanes, which it binds too weakly or not at all. In rev-vdW-DF2, 7 differences between them of over 0.2 eV (0.61 on average) were 25% off, and 100% had the right sign. So rev-vdW-DF2 missed our pass mark (0.2 eV and 25%, with differences under 50% off and 85% right in sign). Trends between faces are barely tested. No measured case had a halogen, a precursor or a large ligand, or was on Mo or a compound.", "In all 26 whole reactions that were checked against tabulated enthalpies (of metal halides, carbonyls and RuO₄), all four methods put the way from the gaseous precursor to the film too far uphill, by a mean 1.6 to 1.9 eV a molecule (47% to 57% of the mean size). Their spread doesn't show this error, and how it's shared among the steps is unknown.", "That check is of clean faces. Among spectators only two values were checked, water's binding among O on Ru and CO's barrier to burning among O on Rh (with 0.44 of a layer, against the measured 0.5), and the mean absolute error was 0.18 eV (20% of the mean size) in rev-vdW-DF2, 0.33 (37%) in r²SCAN+rVV10, 0.18 (21%) in optB88-vdW and 0.27 (30%) in RPBE. These are too few for a pass.", "A lower arrangement may exist. A fragment that is no step's reactant has seldom had such a start.", "Of 161 random states and tops on covered faces, a search twice as long from another seed found one lower by over 0.1 eV for 29 (18%), by 1.12 eV at most, and only a higher one for 25. It found one for 1 of the 2 that had none.", "In 14 random cases with no spin in the narrower cells, VASP's r²SCAN+rVV10 gave the saddles' heights over their two ends within 0.008 eV of this program's on average (1.0% of their mean size), and 0.04 eV at worst."], "search": "The learned potential PET-MAD relaxed 112 starts, and then 96 changes to the lowest. The starts brought the free molecule down onto the layer, so a lower form may lie behind a barrier. Another learned potential relaxed the lowest again, with more starts. DFT relaxed 4 of the proposed structures.", "reaction": "CoH(PF3)4(g) → CoH(PF3)4*", "its_energy_eV": {"covered": {"rev-vdW-DF2": -0.53, "r²SCAN+rVV10": -0.57, "optB88-vdW": -0.71, "RPBE": 0.26, "range": "0.97 eV, 187% of their mean size (0.18 eV without RPBE)", "signs": "differ, but only by RPBE's"}, "clean": {"rev-vdW-DF2": -0.55, "r²SCAN+rVV10": -0.61, "optB88-vdW": -0.75, "RPBE": 0.27}}, "rise_from_the_clean_face_eV": {"rev-vdW-DF2": 0.02, "r²SCAN+rVV10": 0.04, "optB88-vdW": 0.03, "RPBE": -0.01, "range": "0.05 eV, of values near zero (0.02 eV without RPBE)", "signs": "too near zero to tell"}, "in_rev-vdW-DF2": {"bonded": "no bond to the slab", "bonded_on_the_clean_face": "no bond to the slab", "bonds_to_the_slab_Å": "none, and the nearest contact is 2.71 Å", "own_bonds_Å": {"Co1–P3": 2.06, "F2–P3": 1.58, "P3–F4": 1.58, "P3–F5": 1.58, "Co1–P7": 2.06, "F6–P7": 1.58, "P7–F8": 1.58, "P7–F9": 1.58, "Co1–P11": 2.08, "F10–P11": 1.57, "P11–F12": 1.57, "P11–F13": 1.57, "Co1–P15": 2.06, "F14–P15": 1.58, "P15–F16": 1.58, "P15–F17": 1.58, "Co1–H18": 1.52}, "bader_charge_e": -0.16, "bader_charges_e": {"Co1": 0.0, "F2": -0.81, "P3": 2.38, "F4": -0.79, "F5": -0.81, "F6": -0.79, "P7": 2.38, "F8": -0.81, "F9": -0.81, "F10": -0.79, "P11": 2.4, "F12": -0.79, "F13": -0.79, "F14": -0.79, "P15": 2.38, "F16": -0.81, "F17": -0.81}, "work_function_eV": {"the_layer_alone": 5.13, "with_it": 5.11}, "wavenumbers_cm-1": "7 9 16 23 23 27 34 36 36 44 54 55 70 70 72 177 182 182 205 213 213 215 223 223 331 331 333 341 348 348 357 357 388 388 399 489 489 502 507 655 656 793 793 808 812 818 818 825 826 850 857 857 894 1791", "structure_Å": "Co1 0.00 0.00 6.87; F2 2.90 0.29 5.67; P3 1.77 1.00 6.52; F4 2.68 1.50 7.71; F5 1.73 2.35 5.70; F6 -2.64 1.56 7.71; P7 -1.75 1.03 6.52; F8 -1.70 2.36 5.67; F9 -2.90 0.32 5.70; F10 0.01 1.37 9.71; P11 0.00 0.00 8.94; F12 -1.20 -0.68 9.71; F13 1.18 -0.70 9.71; F14 -0.04 -3.07 7.71; P15 -0.01 -2.03 6.52; F16 -1.20 -2.65 5.67; F17 1.18 -2.67 5.70; H18 0.00 0.00 5.35"}, "run_times": ["a search for a fragment's layers with the learned potential PET-MAD (179 atoms): 16,302 s on 16 vCPUs (Intel Xeon).", "anneals by molecular dynamics, and relaxations with a learned potential, and not DFT (168 atoms): 153 s on one shared H100.", "relaxations with a learned potential, and not DFT, 2 runs (168 to 186 atoms): 1 to 35 s each on one shared H100.", "rev-vdW-DF2 relaxation of a slab in our DFT code, 6 runs (168 to 186 atoms): 102 to 1,308 s each on 16 vCPUs (AMD EPYC, Intel Xeon).", "rev-vdW-DF2 single point on a slab in our DFT code, with a search for lower electronic states, 3 runs (168 atoms): 45 to 819 s each on 16 vCPUs (AMD EPYC, Intel Xeon).", "a search for a fragment's poses with the learned potential PET-MAD (186 atoms): 2,606 s on 16 vCPUs (AMD EPYC).", "r²SCAN+rVV10 single point on a slab in our DFT code, with a search for lower electronic states, 2 runs (168 to 186 atoms): 577 to 731 s each on 16 vCPUs (Intel Xeon).", "optB88-vdW single point on a slab in our DFT code, with a search for lower electronic states, 2 runs (168 to 186 atoms): 122 to 284 s each on 16 vCPUs (AMD EPYC, Intel Xeon).", "RPBE single point on a slab in our DFT code, with a search for lower electronic states, 2 runs (168 to 186 atoms): 89 to 120 s each on 16 vCPUs (AMD EPYC).", "a run of our DFT code that needed more memory (186 atoms): 414 s on 16 vCPUs (AMD EPYC).", "rev-vdW-DF2 single point on a slab in our DFT code, with a search for lower electronic states (186 atoms): 620 s on 32 vCPUs (Intel Xeon).", "rev-vdW-DF2 force constants of an adsorbate by finite differences in our DFT code, 3 runs (186 atoms): 980 to 2,459 s each on 16 vCPUs (AMD EPYC, Intel Xeon)."]}